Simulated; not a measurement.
{"formula": "Sc6Zn2Ga", "space_group": "Immm", "property": "Bader charges", "method": {"name": "r²SCAN, with Bader's analysis of the density", "program": "our DFT code", "known_error": "In our tests on over 100 crystals, our DFT code's and VASP's mean charges of an element differed by 0.01 e in the median, and by about 0.3 e at most, in perchlorates, where our DFT code's match a calculation with all the electrons."}, "notes": ["Sites are numbered by element in the order of the structure's list, and are given only where an element's atoms differ by 0.05 e or more.", "A Bader charge is not an oxidation state: in a salt it's usually smaller, and in an alloy it also counts how the atoms share the space.", "Our own script averages the atoms' charges, and gives any maximum of the density on a bond between two like atoms of a non-metal or metalloid to those atoms.", "Electrons between the atoms, as in an electride, count as an atom's unless the density has a maximum there."], "values": {"mean_charges_e": {"Sc": 1.08, "Zn": -1.96, "Ga": -2.56}, "charges_of_unlike_sites_e": {"Sc1": 1.2, "Sc2": 1.25, "Sc3": 0.79, "Zn1": -1.87, "Zn2": -2.05, "Ga1": -2.43, "Ga2": -2.7}, "mean_basin_volumes_Å3": {"Sc": 16.2, "Zn": 27.7, "Ga": 37.1}}, "structure": {"cell": {"a": 8.952, "b": 9.262, "c": 9.158}, "sites": [["Sc", "8l", 0, 0.1791, 0.2181], ["Sc", "8m", 0.3213, 0, 0.2681], ["Sc", "8n", 0.3018, 0.2452, 0], ["Zn", "4e", 0.1398, 0, 0], ["Zn", "4g", 0, 0.3698, 0], ["Ga", "2b", 0, 0.5, 0.5], ["Ga", "2c", 0.5, 0.5, 0]], "relaxed_in": "r²SCAN", "starting_structure": "a calculated one from the Alexandria database"}, "ground_state": {"method": "r²SCAN", "program": "our DFT code", "energy_above_hull_meV_per_atom": 65, "magnetic_order": "none"}, "run_times": {"this_property": ["Our DFT code, r²SCAN single point with Bader charges (18 atoms, 256 k-points): 32 s on 16 vCPUs (Intel Xeon)."]}}